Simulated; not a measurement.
{"formula": "Sr2PdIn3", "space_group": "P6_3/mmc", "property": "optical response and colour of a metal", "method": {"name": "r²SCAN", "program": "dft", "known_error": "In our tests on 21 metals, its reflectance near 633 nm missed the measured one by 4 percentage points in the median, but by 19 to 28 in copper, TiN and AuAl₂, and in an earlier test by 38 in VN."}, "notes": ["The spectrum is that of independent particles, without local fields or spin–orbit coupling. The free electrons' damping isn't calculated, but taken as 0.1 eV. The transitions between bands are smeared by 0.1 eV, and their lifetimes, which would smooth peaks and dips, are left out.", "A reflectance is a flat surface's at normal incidence, and the colour is that of its mirror reflection in daylight. They and ε are means over polarisations. The film is free-standing and has that mean ε, and the sunlight is AM1.5G. The sphere is far smaller than the wavelength, and a value for a range is a mean over photon energy. The dip is the lowest clear local minimum from 390 to 750 nm, and its place is only rough.", "The lowest plasmon is taken as the first energy at which ε₁ rises through zero with an ε₂ under 2, or under 5 if that zero is sharp. The strongest peak of energy loss can lie far higher. Over 8 eV ε₁ often grazes zero, so the plasmon can be many eV wide, and another zero could have counted. Its energy hasn't been tested against measurement."], "caution": "The crystal's structure or ground state is in some doubt; see the notes after the results.", "structure": {"cell": {"a": 6.181, "c": 9.466}, "sites": [["Sr", "4f", "1/3", "2/3", 0.0565], ["Pd", "2a", 0, 0, 0], ["In", "6h", 0.8384, 0.6768, 0.25]], "relaxed_in": "r²SCAN", "starting_structure": "a calculated one from the Alexandria database"}, "values": {"unscreened_plasma_energy_of_free_electrons_eV": 3.92, "least_unscreened_plasma_energy_over_polarisations_eV": 3.35, "polarisation_of_plasmon_and_onset": "across c", "lowest_plasmon_eV": 11.13, "interband_onset_eV": null, "reflectance_percent": {"450 nm": 54, "550 nm": 51, "633 nm": 54, "650 nm": 56}, "permittivity_at_633_nm": {"ε1": -5.9, "ε2": 12}, "dip_in_reflectance": {"wavelength_nm": 560, "reflectance_percent": 51}, "interband_ε2": {"0.5 eV": 71, "0.75 eV": 32, "1 eV": 33, "1.25 eV": 33, "1.5 eV": 23, "2 eV": 11, "3 eV": 10, "5 eV": 5.4}, "plasmonic_quality_−ε1/ε2_at_633_nm": 0.51, "colour_CIELAB": {"L*": 78, "a*": 0, "b*": -2, "C*": 2}, "sunlight_absorbed_by_an_opaque_piece_percent": 38, "daylight_through_a_10_nm_film_percent": 35, "width_of_hyperbolic_range_eV": 0.0, "absorption_of_a_small_sphere_in_water_um2_per_um3": {"400 to 700 nm": 20, "700 to 1350 nm": 6.4}, "mean_interband_ε2_from_800_to_2500_nm": 35}, "ground_state": {"method": "r²SCAN", "program": "dft", "energy_above_hull_meV_per_atom": 68, "magnetic_order": "none"}, "notes_on_the_results": {"notes": ["The free electrons' plasma energy is 3.92 eV (4.2 across c and 3.4 along c). The plasmon is given for light polarised across c, where the crystal conducts best. With the transitions between bands, the lowest plasmon lies at 11.13 eV, where that polarisation's ε₁ rises through zero and ε₂, with the free electrons' part, is 0.51.", "For light polarised across c, the ε₂ of the transitions between bands is already over 1 at 0.3 eV, the lowest energy that is looked at, so no onset is given. A clear window, in which it stays under 1 just above the plasmon, is looked for only where the plasmon lies under 5 eV.", "At 633 nm, by axis, ε is −9.9 + 14i across c and 2.3 + 7.4i along c. Depending on the polarisation, it reflects 65% across c and 32% along c, a contrast of 33 points.", "The absorption of a small sphere of it in water has no strong, clear peak between 0.5 and 5 eV, but rises to 95 μm² per μm³ by 5 eV. The sphere's plasmon needs ε₁ near −3.5 and a small ε₂.", "From 1.77 eV to 2.80 eV, ε₁ is negative for one polarisation and positive for another, and that is the widest of several such stretches. But to count as hyperbolic it has to be larger in size than ε₂ in both, and no such range is 0.05 eV wide. Within that stretch it comes nearest at 2.44 eV, where ε is −8.2 + 11i across c and 10 + 13i along c.", "The remaining notes are on the crystal's structure and ground state.", "Another structure of this formula, one from Alexandria in space group Cm, lies 45 meV per atom below the crystal."]}, "run_times": {"this_property": ["r²SCAN single point with independent-particle optics (12 atoms, 245 k-points, 197 bands, k·p interpolation between the k-points): 2.0 min on 4 vCPUs (Intel Xeon)."]}}